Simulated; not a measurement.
{"property": "hyperfine couplings of a paramagnetic defect, as ESR and ENDOR would see them", "host": "α-Al₂O₃", "formula": "Al2O3", "defect": "Sc on a site of Al", "symbol": "Sc_Al", "charge": -1, "spin_S": "1/2", "method": "Every coupling is calculated by DFT, and not measured, in the plane-wave PAW program VASP 6.6.1 (a patched build), with the tensors as in Szász, Hornos, Marsman and Gali (Phys. Rev. B 88, 075202). Each is under its method's name: the screened hybrid HSE06; DD-PBE0, an unscreened hybrid with a share of 1/ε∞ = 0.322 of exact exchange (with ε∞ from r²SCAN in our DFT code); the meta-GGA r²SCAN; or the GGA PBEsol. With less exact exchange a trapped carrier tends to spread further. The cell has 190 sites, on r²SCAN's lattice from our DFT code, with the Γ point alone, a cutoff of 400 eV and the PAW files Al_GW, O and Sc_sv. The starting structure and the spin came from an earlier search over sites, shapes and spins, in r²SCAN and HSE06 in our DFT code. HSE06 relaxed it at that spin, aiming at forces under 0.05 eV/Å. Each method was then made self-consistent at that one structure and spin, from HSE06's orbitals. The contact term includes VASP's perturbative term for the core's polarisation at O and Sc, which VASP finds with a GGA's potential in every method. It leaves out the frozen core's polarisation at Al. The calculation is scalar-relativistic, with no spin–orbit coupling, and so has no g shift and no orbital term. It has no vibrations either. Nuclear spins, moments and abundances are from EasySpin's table, after Stone (IAEA INDC(NDS)-0658 and 0650).", "lab_check": "Couplings of a host's own d metal, or of a guest like it, with spin in its d shell are hardly checked, and may be as poor as those of other transition metals. For transition-metal guests' own nuclei, the method missed its check against 28 measured couplings: HSE06's median error in a coupling's size was 39%, with 8 within 30%. DD-PBE0's was 39%, r²SCAN's 51% and PBEsol's 48%. Even the 16 d³ and d⁵ ions of V to Fe, which have little orbital moment, were all too small in size in HSE06, by 30 to 57%. The 5 d⁷ and d⁸ ions of Co, Ni and Cu, whose orbital term is left out, were all too large, by 15 to 216%. For nuclei other than transition-metal guests' own, the method passed its check against 73 measured couplings of 45 centres: HSE06's median error in a coupling's size was 7%, with 65 within 30%. DD-PBE0's was 7%, r²SCAN's 10% and PBEsol's 19%. HSE06's median error in 16 measured quadrupole couplings' sizes was 8%, and 58 of 71 centres had the point group of their source's model. Signs weren't checked, and many of the measured values were read from abstracts or from others' tables. Another 8 measured centres have no finished calculation.", "known_error": "In tests in HSE06 on a few centres, the largest coupling of the atom with the most spin changed by up to 7% in a cell twice as large (5 centres, in SiC, AlN, Si₃N₄ and HfO₂), by up to 3% with a higher cutoff and finer grids (9 centres), and by under 1% when relaxed further (10). In the first two of those tests, weaker couplings changed by up to 11% and 6%. All of those were at the Γ point. For five more centres in smaller cells of InGaZnO₄, In₂O₃ and ZnO, three of them at a mean-value point, the higher cutoff and finer grids changed none by over 4%. In narrower gaps the spin reaches further, and the errors are larger: for Se⁺ in Si, in PBEsol, 512 sites on a mesh changed the nearest Si's coupling by about 20%, and a weaker one by over a factor of two. Each PAW file was tested on a few small radicals or free ions, against all-electron X2C in PySCF in the same functional, with the coupling's operator by our own code. Each isotope below has VASP's error in a for the worst test with s-like spin, and for the worst with pure p or d spin, whose a comes from polarisation alone, where there was such a test. Those errors are percentages of the all-electron HSE06 value, and a positive one lies on the side away from zero. With p or d spin, much of r²SCAN's and PBEsol's difference from HSE06 in a is this error in the core's treatment, so b and the atoms' spins compare the functionals more fairly. The field gradients weren't tested in that way. Quadrupole couplings of B, Zn, Ga, Ge and In may be somewhat off. Searching 47 defects again, with three times the random moves, found a state that was over 0.1 eV lower at 5 of their 154 stable charges (3%), all in oxides.", "definitions": "Couplings are for H = S·A·I, with the state's whole spin S, and include the sign of the isotope's magnetic moment. The isotropic part a is the contact term. The axial part b is half of the dipolar principal value of largest size, so an axial tensor has a + 2b along its axis and a − b across it. At g = 2, 28.0 MHz splits a line by 1 mT. Vzz is the electric field gradient's principal value of largest size, and η is |Vxx − Vyy|/|Vzz|. In the methods other than HSE06, b and Vzz are from the principal values whose axes lie nearest to HSE06's. An atom's spin is the net spin, in electrons, of all the space that is nearer to it than to any other atom, so a vacancy's is shared among its neighbours. The parts by angular momentum are those within its PAW sphere, which misses much of a diffuse orbital and can take in some of a neighbour's. Places are in Å from the defect's middle. They and the axes are in the Cartesian frame of the primitive cell below. A small v is a vacancy.", "notes": ["Spin lies in the d shell of Sc. Except in high-spin d⁵ and octahedral d³, the missing orbital term can change its couplings by up to a factor of three, or even their sign.", "The quadrupole coupling of Al may be somewhat too small, through its PAW file."], "structure_in_HSE06": {"in_words": "One Sc lies on a 6-fold site of Al, with 6 O at 2.04 to 2.19 Å.", "atoms_as_element_x_y_z_spin": ["Sc 0.00 0.00 0.00 0.73", "O 0.83 1.71 0.74 0.03", "O 1.06 -1.58 0.74 0.03", "O -1.91 -0.13 0.75 0.03", "O -0.82 -1.32 -1.54 0.02", "O -0.75 1.37 -1.54 0.02", "O 1.56 -0.04 -1.54 0.02"]}, "spin_on_all_atoms_by_element": {"HSE06": {"Al": 0.05, "O": 0.23, "Sc": 0.73}, "DD-PBE0": {"Al": 0.04, "O": 0.21, "Sc": 0.74}, "r²SCAN": {"Al": 0.07, "O": 0.26, "Sc": 0.66}, "PBEsol": {"Al": 0.16, "O": 0.35, "Sc": 0.49}}, "isotopes": {"⁴⁵Sc": {"I": "7/2", "γ/2π_MHz/T": 10.359, "Q_barn": -0.22, "natural_abundance_percent": 100.0, "tests_on_radicals": {"with pure d spin": {"all_electron_a_in_HSE06_MHz": -230, "VASP's_error_percent": {"HSE06": 3, "r²SCAN": -24, "PBEsol": 4}}, "with s-like spin": {"all_electron_a_in_HSE06_MHz": 1569, "VASP's_error_percent": {"HSE06": -4, "r²SCAN": 1, "PBEsol": -4}}, "VASP's_error_in_b_in_HSE06_percent": 13}}, "¹⁷O": {"I": "5/2", "γ/2π_MHz/T": -5.774, "Q_barn": -0.0256, "natural_abundance_percent": 0.038, "tests_on_radicals": {"with s-like spin": {"all_electron_a_in_HSE06_MHz": -275, "VASP's_error_percent": {"HSE06": 3, "r²SCAN": 15, "PBEsol": 6}}, "with pure p spin": {"all_electron_a_in_HSE06_MHz": -58.8, "VASP's_error_percent": {"HSE06": 5, "r²SCAN": 69, "PBEsol": 19}}, "VASP's_error_in_b_in_HSE06_percent": 2}}, "²⁷Al": {"I": "5/2", "γ/2π_MHz/T": 11.103, "Q_barn": 0.1466, "natural_abundance_percent": 100.0, "tests_on_radicals": {"with s-like spin": {"all_electron_a_in_HSE06_MHz": 640, "VASP's_error_percent": {"HSE06": -1, "r²SCAN": -5, "PBEsol": 0}}, "with pure p spin": {"all_electron_a_in_HSE06_MHz": -118, "VASP's_error_percent": {"HSE06": 4, "r²SCAN": 11, "PBEsol": -4}}, "VASP's_error_in_b_in_HSE06_percent": 0}}}, "about_the_shells": "No symmetry was imposed on the runs. The approximate point group has those of the crystal's operations that keep the nearby atoms within 0.07 Å (0.2 Å in a flexible network, if its bonds match), and the main spins and their couplings within 15%, in HSE06 or on a mesh if one was run. Spins and tensors are averaged over it, since the supercell and its k-point often have less symmetry than the defect. Where they split like nuclei by more than that, the group found is too low. A shell is the nuclei of one element that lie about as far from the defect's middle and whose principal values match within about 5% of the largest, by symmetry or by chance. Its values are their mean, and its place, neighbours and axis are those of one of them. Only the defect's own atoms, those with the most spin and the most strongly coupled are given, and none that lies nearly as close to the defect's image in the next cell. The values are for one frozen structure, whose spin can be gathered on fewer atoms than ESR finds. A real centre that hops or tunnels between like distortions shows their average, and one on another of the host's sites may differ.", "approximate_point_group": "C1", "shells": [{"nucleus": "⁴⁵Sc", "count": 1, "role": "the defect's own and the one with the most spin in HSE06", "place_Å": "0.00 0.00 0.00", "neighbours": "6 O at 2.04 to 2.19 Å", "spin_on_each_atom": {"HSE06": 0.729, "DD-PBE0": 0.745, "r²SCAN": 0.661, "PBEsol": 0.489}, "spin_in_its_sphere_in_HSE06": {"s": 0.012, "p": 0.012, "d": 0.71}, "core's_part_of_a_in_HSE06_MHz": -146, "axial_b_MHz": {"HSE06": 39.7, "DD-PBE0": 40.3, "r²SCAN": 34.1, "PBEsol": 27.7}, "principal_values_in_HSE06_MHz": [-111, -92.3, 17.3], "axis_of_b_in_HSE06": "-0.03 -0.01 1.00", "quadrupole_coupling_eQVzz/h_MHz": {"HSE06": 10.3, "DD-PBE0": 10.3, "r²SCAN": 7.97, "PBEsol": 3.16}, "η_in_HSE06": 0.33}, {"nucleus": "¹⁷O", "count": 2, "place_Å": "-0.74 -1.50 2.87", "from_the_nearest_atom_with_the_most_spin_Å": 3.32, "neighbours": "4 Al at 1.85 to 1.97 Å", "spin_on_each_atom": {"HSE06": 0.021, "DD-PBE0": 0.02, "r²SCAN": 0.023, "PBEsol": 0.021}, "spin_in_its_sphere_in_HSE06": {"s": 0.002, "p": 0.004}, "isotropic_a_MHz": {"HSE06": -17.0, "DD-PBE0": -13.8, "r²SCAN": -27.4, "PBEsol": -37.3}, "core's_part_of_a_in_HSE06_MHz": 0.43, "axial_b_MHz": {"HSE06": -1.16, "DD-PBE0": -1.17, "r²SCAN": -1.33, "PBEsol": -0.75}, "principal_values_in_HSE06_MHz": [-19.3, -15.9, -15.8], "axis_of_b_in_HSE06": "0.40 0.65 -0.65", "quadrupole_coupling_eQVzz/h_MHz": {"HSE06": 2.33, "DD-PBE0": 2.33, "r²SCAN": 2.21, "PBEsol": 2.08}, "η_in_HSE06": 0.39}, {"nucleus": "¹⁷O", "count": 1, "place_Å": "1.66 0.11 2.86", "from_the_nearest_atom_with_the_most_spin_Å": 3.31, "neighbours": "4 Al at 1.85 to 1.98 Å", "spin_on_each_atom": {"HSE06": 0.02, "DD-PBE0": 0.018, "r²SCAN": 0.022, "PBEsol": 0.021}, "spin_in_its_sphere_in_HSE06": {"s": 0.002, "p": 0.004}, "isotropic_a_MHz": {"HSE06": -16.3, "DD-PBE0": -13.1, "r²SCAN": -27.0, "PBEsol": -36.7}, "core's_part_of_a_in_HSE06_MHz": 0.39, "axial_b_MHz": {"HSE06": -1.09, "DD-PBE0": -1.1, "r²SCAN": -1.28, "PBEsol": -0.71}, "principal_values_in_HSE06_MHz": [-18.5, -15.2, -15.2], "axis_of_b_in_HSE06": "0.77 0.00 0.64", "quadrupole_coupling_eQVzz/h_MHz": {"HSE06": 2.31, "DD-PBE0": 2.31, "r²SCAN": 2.2, "PBEsol": 2.07}, "η_in_HSE06": 0.4}, {"nucleus": "¹⁷O", "count": 1, "place_Å": "-0.75 1.37 -1.54", "from_the_nearest_atom_with_the_most_spin_Å": 2.19, "neighbours": "3 Al at 1.81 to 1.95 Å and 1 Sc at 2.19 Å", "spin_on_each_atom": {"HSE06": 0.019, "DD-PBE0": 0.019, "r²SCAN": 0.017, "PBEsol": 0.015}, "spin_in_its_sphere_in_HSE06": {"s": 0.001, "p": 0.003}, "isotropic_a_MHz": {"HSE06": -7.62, "DD-PBE0": -6.13, "r²SCAN": -14.8, "PBEsol": -21.6}, "core's_part_of_a_in_HSE06_MHz": 0.49, "axial_b_MHz": {"HSE06": -1.52, "DD-PBE0": -1.57, "r²SCAN": -1.35, "PBEsol": -0.96}, "principal_values_in_HSE06_MHz": [-10.7, -6.32, -5.87], "axis_of_b_in_HSE06": "-0.56 0.80 0.21", "quadrupole_coupling_eQVzz/h_MHz": {"HSE06": 2.93, "DD-PBE0": 2.96, "r²SCAN": 2.77, "PBEsol": 2.6}, "η_in_HSE06": 0.73}, {"nucleus": "¹⁷O", "count": 1, "place_Å": "1.56 -0.04 -1.54", "from_the_nearest_atom_with_the_most_spin_Å": 2.19, "neighbours": "3 Al at 1.81 to 1.95 Å and 1 Sc at 2.19 Å", "spin_on_each_atom": {"HSE06": 0.021, "DD-PBE0": 0.021, "r²SCAN": 0.018, "PBEsol": 0.016}, "spin_in_its_sphere_in_HSE06": {"s": 0.001, "p": 0.003}, "isotropic_a_MHz": {"HSE06": -7.13, "DD-PBE0": -5.71, "r²SCAN": -14.6, "PBEsol": -21.3}, "core's_part_of_a_in_HSE06_MHz": 0.56, "axial_b_MHz": {"HSE06": -1.69, "DD-PBE0": -1.74, "r²SCAN": -1.45, "PBEsol": -1.06}, "principal_values_in_HSE06_MHz": [-10.5, -5.64, -5.24], "axis_of_b_in_HSE06": "0.97 -0.02 0.24", "quadrupole_coupling_eQVzz/h_MHz": {"HSE06": 2.93, "DD-PBE0": 2.96, "r²SCAN": 2.77, "PBEsol": 2.6}, "η_in_HSE06": 0.73}, {"nucleus": "²⁷Al", "count": 2, "place_Å": "2.40 -1.39 -0.63", "from_the_nearest_atom_with_the_most_spin_Å": 2.84, "neighbours": "6 O at 1.84 to 2.00 Å", "spin_on_each_atom": {"HSE06": 0.003, "DD-PBE0": 0.003, "r²SCAN": 0.004, "PBEsol": 0.005}, "spin_in_its_sphere_in_HSE06": {"s": 0.001, "d": 0.001}, "isotropic_a_MHz": {"HSE06": 8.09, "DD-PBE0": 5.83, "r²SCAN": 15.8, "PBEsol": 30.9}, "axial_b_MHz": {"HSE06": 0.6, "DD-PBE0": 0.61, "r²SCAN": 0.51, "PBEsol": 0.38}, "principal_values_in_HSE06_MHz": [9.3, 7.61, 7.37], "axis_of_b_in_HSE06": "0.83 -0.52 -0.23", "quadrupole_coupling_eQVzz/h_MHz": {"HSE06": 2.38, "DD-PBE0": 2.41, "r²SCAN": 2.23, "PBEsol": 2.12}, "η_in_HSE06": 0.63}, {"nucleus": "¹⁷O", "count": 1, "place_Å": "-0.82 -1.32 -1.54", "from_the_nearest_atom_with_the_most_spin_Å": 2.19, "neighbours": "3 Al at 1.81 to 1.95 Å and 1 Sc at 2.19 Å", "spin_on_each_atom": {"HSE06": 0.018, "DD-PBE0": 0.018, "r²SCAN": 0.017, "PBEsol": 0.014}, "spin_in_its_sphere_in_HSE06": {"s": 0.001, "p": 0.003}, "isotropic_a_MHz": {"HSE06": -6.03, "DD-PBE0": -4.64, "r²SCAN": -13.5, "PBEsol": -20.0}, "core's_part_of_a_in_HSE06_MHz": 0.44, "axial_b_MHz": {"HSE06": -1.43, "DD-PBE0": -1.47, "r²SCAN": -1.31, "PBEsol": -0.91}, "principal_values_in_HSE06_MHz": [-8.89, -4.84, -4.36], "axis_of_b_in_HSE06": "0.54 0.81 -0.23", "quadrupole_coupling_eQVzz/h_MHz": {"HSE06": 2.94, "DD-PBE0": 2.97, "r²SCAN": 2.77, "PBEsol": 2.61}, "η_in_HSE06": 0.71}, {"nucleus": "²⁷Al", "count": 1, "place_Å": "0.01 2.78 -0.63", "from_the_nearest_atom_with_the_most_spin_Å": 2.85, "neighbours": "6 O at 1.84 to 2.00 Å", "spin_on_each_atom": {"HSE06": 0.002, "DD-PBE0": 0.002, "r²SCAN": 0.003, "PBEsol": 0.005}, "spin_in_its_sphere_in_HSE06": {"s": 0.001, "d": 0.001}, "isotropic_a_MHz": {"HSE06": 6.95, "DD-PBE0": 4.88, "r²SCAN": 15.0, "PBEsol": 29.2}, "axial_b_MHz": {"HSE06": 0.59, "DD-PBE0": 0.61, "r²SCAN": 0.51, "PBEsol": 0.37}, "principal_values_in_HSE06_MHz": [8.14, 6.45, 6.27], "axis_of_b_in_HSE06": "0.02 0.97 -0.23", "quadrupole_coupling_eQVzz/h_MHz": {"HSE06": 2.43, "DD-PBE0": 2.46, "r²SCAN": 2.29, "PBEsol": 2.17}, "η_in_HSE06": 0.59}], "agreement_between_methods": {"about": "Each is against HSE06. The overlap is 1 − Σ|s − s′|/Σ(|s| + |s′|) over all atoms, and is 1 where their spins are the same. The counts and the mean are over the shells above that have a principal value of 5 MHz or more in HSE06, and the mean is of the changes' sizes, in the principal value whose axis lies nearest to that of HSE06's largest.", "DD-PBE0": {"overlap_of_the_atoms'_spins": 0.98, "shells_with_the_same_sign_of_a": "8 of 8", "same_strongest_shell": true, "mean_change_in_the_largest_principal_value_percent": 17}, "r²SCAN": {"overlap_of_the_atoms'_spins": 0.92, "shells_with_the_same_sign_of_a": "7 of 8", "same_strongest_shell": true, "mean_change_in_the_largest_principal_value_percent": 73}, "PBEsol": {"overlap_of_the_atoms'_spins": 0.72, "shells_with_the_same_sign_of_a": "7 of 8", "same_strongest_shell": true, "mean_change_in_the_largest_principal_value_percent": 148}}, "host_crystal": {"space_group": "R-3c", "primitive_cell_Å": ["-4.7596 0.0000 0.0000", "2.3798 -4.1219 0.0000", "-2.3798 1.3740 4.3321"], "supercell_matrix": [[-2, -3, -1], [0, 2, -1], [3, 0, -1]], "nearest_image_Å": 12.7}, "run_times": ["a rough start in PBEsol or PBEsol+U, an HSE06 relaxation, and the couplings in HSE06 and then in the three other methods, in VASP (190 atoms): 5,537 s on 16 vCPUs (Intel Xeon)."]}